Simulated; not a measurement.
{"formula": "CsCl", "space_group": "Fm-3m", "property": "lattice thermal conductivity", "of": {"temperature_K": 600}, "method": {"name": "the phonons' Boltzmann equation with three-phonon, four-phonon and isotope scattering, and wave-like tunnelling between branches, on forces from r²SCAN+rVV10", "program": "The DFT code, phono3py 4.13 and FourPhonon 1.3, with our own scripts for the force constants", "known_error": "In our tests near 300 K, some in PBEsol, crystals that were too anharmonic for this method or had imaginary modes came out at 0.3 to 4 times the measured value."}, "notes": ["Wavevectors q are in the reciprocal axes of the conventional cell.", "The remaining notes are on the crystal's structure and ground state.", "A real form can lie above another if it is made at high pressure or temperature. DFT can also misrank two forms, as r²SCAN puts rutile above anatase, and hcp Co above bcc.", "The gap of a halide in r²SCAN+rVV10 is typically 25 to 35% too narrow, by our tests."], "caution": "Some of these results are doubtful; see the notes after them.", "structure": {"cell": {"a": 6.923}, "sites": [["Cs", "4a", 0, 0, 0], ["Cl", "4b", 0.5, 0.5, 0.5]], "relaxed_in": "r²SCAN+rVV10", "starting_structure": "a calculated one from the Materials Project"}, "values": {"conductivity_W_per_m_K": null}, "ground_state": {"method": "r²SCAN+rVV10", "program": "dft", "energy_above_hull_meV_per_atom": 39, "magnetic_order": "none"}, "notes_on_the_results": {"notes": ["The conductivity isn't settled, since in displacements as large as thermal motion's at 600 K the cubic forces are 49.1% of the harmonic ones, and we trust force constants of the lattice at rest only up to 30%. The fitted force constants give no imaginary phonon.", "Its phonons' widths are on average 23.2% of their frequencies, counting none as over 100%, where we trust this perturbation theory only up to 8%. Without four-phonon scattering, whose calculated rates are unsure once they are so high, the mean width would be 7.2%. The solution itself came to 0.81 W/(m K), as a mean over directions. That and the figures below may be far off, and count as no values. In our tests, crystals that were too anharmonic mostly came out at 0.4 to 0.9 times their measured conductivities, but CuI at 4 times. The force constants were fitted to the forces in 72 randomly displaced supercells, with Born charges found by perturbation theory with r²SCAN.", "The heat capacity is 0.99 MJ/(m³ K). In displacements as large as classical thermal motion's, the cubic forces are 49% of the harmonic ones. The strongest bonds set that figure, which says little of a loosely held atom. Over all the modes, most of which carry little heat, the phonons' widths are on average 23.2% of their frequencies, and would be 7.2% without four-phonon scattering. Four-phonon collisions make 38% of the scattering of those that carry the heat.", "Half of the heat is carried by phonons below 32 cm⁻¹, and nine tenths below 52, in a spectrum that reaches 160 and whose widest gap runs from 76 to 107. Half is carried by free paths of over 5.0 nm, in modes that hold 6.9% of the heat capacity. Half is carried by phonons that are faster than 1.8 km/s, and half by those that live longer than 2.6 ps. These medians follow whichever modes still carry the heat, so more scattering can raise them.", "By frequency, in steps of 10 cm⁻¹ from zero, the shares of the heat are 8, 13, 21, 30, 16, 7 and 3%, with 2% above 70. By branch, counted from the lowest at each wavevector, they are 42, 35, 21, 0, 0 and 1%.", "These are the 8 modes with the largest shares of the heat on this mesh of 9,261 wavevectors, each with its number of equivalent wavevectors, its frequency, speed and lifetime, and their joint share: branch 3 at q = (1/21, 1/21, 1/21), ×8, 10 cm⁻¹, 2.4 km/s, 61 ps, 3.9%; branch 2 at q = (1/7, 1/21, 1/21), ×24, 10 cm⁻¹, 2.2 km/s, 13 ps, 1.5%; branch 1 at q = (5/21, 1/7, 1/21), ×48, 14 cm⁻¹, 1.9 km/s, 7.2 ps, 1.0%; branch 1 at q = (1/7, 1/7, 1/21), ×24, 11 cm⁻¹, 2.2 km/s, 8.6 ps, 0.9%; branch 1 at q = (1/7, 1/21, 1/21), ×24, 9 cm⁻¹, 1.8 km/s, 10 ps, 0.8%; branch 2 at q = (5/21, 1/21, 1/21), ×24, 13 cm⁻¹, 1.9 km/s, 11 ps, 0.8%; branch 3 at q = (2/21, 2/21, 2/21), ×8, 19 cm⁻¹, 2.4 km/s, 16 ps, 0.7%; branch 1 at q = (1/3, 5/21, 1/21), ×48, 19 cm⁻¹, 1.5 km/s, 6.9 ps, 0.7%. The modes nearest Γ also stand for the longer waves that the mesh misses, so their shares, and those of the lowest frequencies, depend on the mesh. The four-phonon rates are sampled at random, so the lifetime and share of a mode that is scattered mostly that way can be far off.", "It would be 72% higher without four-phonon scattering, the same with one isotope of each element, and 2% lower by relaxation times, which treat every collision as resisting the flow. Tunnelling between modes gives 11% of it, or 0.09 W/(m K), which is left out of the shares of the heat above. Our own correction for the longest sound waves, which phono3py's mesh samples poorly, gives 3% of the conductivity. In grains of 100 nm, whose walls scatter every phonon, it is 0.75 W/(m K), or 93% as much. That includes 0.09 W/(m K) of tunnelling, which was calculated again with the walls' scattering added to the modes' widths. Of the heat in those grains, tunnelling aside, half is carried below 34 cm⁻¹ and nine tenths below 53, and the lowest three branches carry 98%. Tunnelling isn't calculated again for the mean values without four-phonon scattering and with one isotope of each element, but is held at 0.09 W/(m K).", "By the fitted force constants, the lowest optical mode at Γ is 110 cm⁻¹, with 79% of its kinetic energy on Cl and 21% on Cs; and the lowest mode of the waves that double the cell, at X, is 24 cm⁻¹, moving the atoms mostly across the wavevector, with 78% of its kinetic energy on Cs and 22% on Cl. Under 40 cm⁻¹ the fit can be off by tens of cm⁻¹, and can hide a weak instability. A mode can be low because its atoms are heavy, so these shares needn't show which atom is held most loosely.", "At 600 K its phonons are strongly damped. Heat then also shifts their frequencies, which is left out, and can change the value by a third or more.", "A separate calculation of its harmonic spectrum, by frozen waves, found no imaginary mode at its own wavevectors.", "The remaining notes are on the crystal's structure and ground state.", "The crystal lies 39 meV per atom above another structure of this formula, a measured one (COD 9008789) in space group Pm-3m."]}, "run_times": {"this_property": ["Drawing of randomly displaced supercells: 1 s on 4 vCPUs (AMD EPYC).", "r²SCAN+rVV10 single point, 68 runs: from 7 s (18 atoms, 4 k-points) to 30 s (32 atoms, 4 k-points) on 4 vCPUs, summing to 17 min.", "r²SCAN+rVV10 single point, 8 runs: from 7 s (28 atoms, 6 k-points) to 10 s (28 atoms, 2×2×2 k-mesh) on 16 vCPUs (AMD EPYC), summing to 67 s.", "r²SCAN DFPT permittivity and Born charges with their ground state (2 atoms, 5×5×5 k-mesh, further k-points of its own for the field's response): 8 s on 4 vCPUs (AMD EPYC).", "phono3py and FourPhonon, phonon Boltzmann transport with three-phonon scattering and randomly sampled four-phonon processes, after a fit of force constants to given forces (2 atoms, 9,261 three-phonon q-points): 86 s on 16 vCPUs (AMD EPYC).", "Together these used 1.9 vCPU-hours."]}}